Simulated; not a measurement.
{"formula": "K2Th(AsO4)2", "space_group": "P2_1/c", "property": "spin–orbit splittings at the band edges", "method": {"name": "r²SCAN with spin–orbit coupling", "program": "dft", "known_error": "In our tests on 11 semiconductors with no atom heavier than tellurium, r²SCAN's split-off energies were typically 5% under the measured ones (in Carrier and Wei, arXiv:cond-mat/0403409), while its gaps are usually too narrow, and its spin splittings have had only one test against measurement (Sakano et al., arXiv:1205.3005)."}, "notes": ["The bands, and so the gap, were made self-consistent with spin–orbit coupling, with no atom moved.", "The crystal has an inversion, which with time reversal keeps every level twofold, so no band's spins are split.", "Coordinates of k are in the reciprocal axes of the conventional cell.", "The remaining notes are on the crystal's structure and ground state.", "The gap in r²SCAN is typically 20 to 30% too narrow, by our tests."], "values": {"r²SCAN_gap_without_the_coupling_eV": 5.02, "r²SCAN_gap_with_the_coupling_eV": 4.98, "valence_top_at": "near k = (0.25, 0.5, 0.17)", "conduction_bottom_at": "Γ", "valence_spin_splitting_meV": 0, "valence_spin_splitting_coefficient_α_eV_Å": 0, "conduction_spin_splitting_meV": 0, "conduction_spin_splitting_coefficient_α_eV_Å": 0}, "structure": {"cell": {"a": 7.777, "b": 11.412, "c": 9.948, "beta": 116.39}, "sites": [["K", "4e", 0.1443, 0.1258, 0.0433], ["K", "4e", 0.3348, 0.1201, 0.4535], ["Th", "4e", 0.2559, 0.6364, 0.2805], ["As", "4e", 0.0639, 0.6387, 0.8538], ["As", "4e", 0.4664, 0.6324, 0.6409], ["O", "4e", 0.027, 0.0151, 0.7445], ["O", "4e", 0.0413, 0.2403, 0.2492], ["O", "4e", 0.0497, 0.6413, 0.0182], ["O", "4e", 0.2328, 0.6057, 0.5241], ["O", "4e", 0.292, 0.6568, 0.8792], ["O", "4e", 0.4261, 0.022, 0.7362], ["O", "4e", 0.4437, 0.139, 0.9863], ["O", "4e", 0.497, 0.7386, 0.2318]], "relaxed_in": "r²SCAN", "starting_structure": "a measured one from the Crystallography Open Database"}, "ground_state": {"method": "r²SCAN", "program": "dft", "energy_above_hull_meV_per_atom": 0, "magnetic_order": "none"}, "notes_on_the_results": {"notes": ["Without the coupling, neither edge is a threefold level that lies clear of the other bands, so no split-off energy is given."]}, "run_times": {"this_property": ["r²SCAN+SOC single point with band energies (52 atoms, 12 k-points, with a search for the band edges over many further k-points): 83 s on 16 vCPUs (AMD EPYC)."]}}